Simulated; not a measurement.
{"formula": "Ba5SrTe6", "space_group": "C2/m", "property": "orbital make-up of the electronic states", "method": {"name": "r²SCAN+rVV10, with Löwdin's projections of the states", "program": "our DFT code", "known_error": "In our tests on 61 crystals, our DFT code and VASP agreed within 0.05 eV on a centre and 1 point on a share nine times in ten, but another choice of orbitals often changes a share by 10 to 60% of itself, and typically moves a centre by 0.1 eV, or by 0.3 for an early metal's d and 0.7 for a metal's p."}, "notes": ["Our DFT code projects the states on free atoms' orbitals, made orthogonal by Löwdin's method, and our own script averages over energy, so counts and shares are approximate.", "A shell's centre is the mean energy of the middle 80% of its filled states, over all its element's atoms, and its marks are the means around their 10% and 90% points. Its count includes its share of the bonds, so a formally empty shell has one too.", "Energies are from the valence-band top, and states are counted down to −17 eV. A shell may have gaps between its marks, so its centre is a mean and needn't be a level. Weight in a distant band can pull a mark far out, and the centre too.", "The shares of the highest filled and the lowest empty state are means over any states that are degenerate with them. Those within 0.3 eV can differ, since a flatter band nearby can outweigh that state.", "The rest of the states lies in shells that aren't named, such as most elements' outer s, or in no orbital, as between the atoms. Most metals' empty p shells aren't projected on, so their neighbours' counts and shares take in part of that weight.", "The empty d shells of Ba and Sr are projected on for the shares, and not for the counts.", "The d shells of Ba and Sr are wide enough to take in part of the neighbours' states, so their weight in the filled states can be too high.", "These states are calculated without spin–orbit coupling, which would split Ba 5p and Te 5p.", "The remaining notes are on the crystal's structure and ground state.", "The gap in r²SCAN+rVV10 is typically 20 to 30% too narrow, by our tests.", "With spin–orbit coupling a gap in r²SCAN+rVV10 is usually too narrow, so it needn't be nearer the real one than the gap without."], "structure": {"cell": {"a": 8.526, "b": 14.764, "c": 8.524, "beta": 109.49}, "sites": [["Ba", "2a", 0, 0, 0], ["Ba", "4g", 0, 0.3319, 0], ["Ba", "4h", 0, 0.1662, 0.5], ["Sr", "2d", 0, 0.5, 0.5], ["Te", "4i", 0.2563, 0, 0.7464], ["Te", "8j", 0.2447, 0.337, 0.7453]], "relaxed_in": "r²SCAN+rVV10", "starting_structure": "a calculated one from the Alexandria database"}, "values": {"filled_shells": {"Ba 5p": {"electrons_per_atom": 6.0, "centre_eV": -12.54, "lower_mark_eV": -12.7, "upper_mark_eV": -12.1}, "Te 5s": {"electrons_per_atom": 1.9, "centre_eV": -9.35, "lower_mark_eV": -10.2, "upper_mark_eV": -9.2}, "Te 5p": {"electrons_per_atom": 5.4, "centre_eV": -1.01, "lower_mark_eV": -1.8, "upper_mark_eV": -0.5}}, "shares_within_0.3_eV_of_the_valence_band_top_percent": {"Te 5p": 91, "Ba 5d": 6, "Sr 4d": 1, "the rest": 2}, "shares_within_0.3_eV_of_the_conduction_band_bottom_percent": {"Ba 5d": 83, "Sr 4d": 11, "Te 5p": 3, "the rest": 3}, "shares_of_the_highest_filled_state_percent": {"Te 5p": 98, "the rest": 2}, "shares_of_the_lowest_empty_state_percent": {"Ba 5d": 86, "Sr 4d": 12, "the rest": 2}}, "ground_state": {"method": "r²SCAN+rVV10", "program": "our DFT code", "energy_above_hull_meV_per_atom": 6, "magnetic_order": "none"}, "notes_on_the_results": {"notes": ["The highest energy at which Ba 5p holds most of the states is −12.41 eV, and the next band begins 2.55 eV above that."]}, "run_times": {"this_property": ["Our DFT code, r²SCAN+rVV10 single point with density of states, 2 runs (12 atoms, 48 k-points, 448-point k-mesh for the density of states): 50 to 55 s each on 16 vCPUs (AMD EPYC).", "Of these, the runs added for the analysis of the shells (methods run: r²SCAN+rVV10) used 13 vCPU-minutes.", "Of these, the runs added for the analysis of the band edges (methods run: r²SCAN+rVV10) used 15 vCPU-minutes.", "A calculation may also rest on runs that weren't added for it."]}}